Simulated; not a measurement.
{"formula": "MnUI6", "space_group": "P-31m", "property": "magnetic ground state among collinear orders", "method": {"name": "r²SCAN+U+rVV10 (U = 1.7 eV on Mn)", "program": "dft", "known_error": "On oxides and halides with a U in our tests, it told rightly whether a magnet has a net moment or is an antiferromagnet in 158 of 184, missed measured ordered moments by 0.3 μB on average, and gave an order to 10 of 11 that really have none."}, "notes": ["The moments are spins alone, and a site's is that within a sphere whose radius is about 0.4 of its atom's shortest bond.", "The values with spin–orbit coupling rest on a further run, with no atom moved and the spins started along c. All the others leave it out. A small change in an actinide's spin doesn't show that the coupling matters little.", "A partly filled 5f shell has several states in r²SCAN, and a calculation can end in one that is up to 0.1 eV per atom above the lowest, with another gap and another ranking of the magnetic orders. An order of the 5f electrons can distort a crystal far more here than it really does: in our tests it strained a cubic one by 3.5%.", "The moments on uranium are the spins alone, without the orbital moment, which opposes the spin and is usually as large or larger. The real moments on uranium, and their order, may be quite different, or they may vanish.", "r²SCAN puts the filled 5f levels of uranium too high and the empty ones too low, so the real gap may be much wider than r²SCAN's, as it was by 1.5 to 2 eV in our tests of three dioxides.", "With spin–orbit coupling a gap in r²SCAN+U+rVV10 is usually too narrow, so it needn't be nearer the real one than the gap without."], "caution": "Some of these results are doubtful; see the notes after them.", "values": {"magnetic_order": "antiferromagnetic", "kind_of_order_is_decided_in_this_method": false, "net_moment_μB_per_formula_unit": 0.0, "site_moments_μB": {"Mn": [4.6, -4.6], "U": [2.04, -2.04], "I": [0.05, -0.05]}, "with_spin_orbit": {"sizes_of_spin_moments_μB": {"Mn": 4.6, "U": 1.94}}, "without_it_on_the_same_k_points": {"sizes_of_spin_moments_μB": {"Mn": 4.6, "U": 2.04}}}, "structure": {"cell": {"a": 7.269, "c": 7.154}, "sites": [["Mn", "1a", 0, 0, 0], ["U", "1b", 0, 0, 0.5], ["I", "6k", 0.3254, 0, 0.24]], "relaxed_in": "r²SCAN+U+rVV10 (U = 1.7 eV on Mn)", "starting_structure": "a calculated one from the Alexandria database"}, "ground_state": {"method": "r²SCAN+U+rVV10", "program": "dft", "energy_above_hull_meV_per_atom": 3}, "notes_on_the_results": {"notes": ["By their coarse meshes of k-points, the list's energies can be several meV off.", "The crystal's relaxation began in space group C2/m with 8 atoms in the primitive cell, and ended within 0.03 Å of the higher symmetry of space group P-31m.", "The magnetic order is undecided, since the lowest states are too close to rank with confidence. One of them has a net moment of 3.0 μB per formula unit, and the values are for another. Spins are opposed in all of the Mn–U pairs at 3.58 Å. The spins form alternating (102) layers, 3.1 Å apart.", "This is the lowest state found from 11 collinear starts. The list's distances and energies, per Mn or U atom, are from rougher runs with fewer k-points, on the structure to which parallel spins first relaxed. With the two compared states relaxed and with the full k-points, this state lies 0.7 meV per Mn or U atom below the state that parallel spins led to. Some spins of a parallel start turned over by themselves, so there is no relaxed parallel state to compare with. The gap depends on the order: in r²SCAN+U+rVV10 and on the same k-points, another state, with a net moment of 3.0 μB per formula unit, has a gap that is 0.06 eV narrower. The list leaves out further states, from −3.8 up. In the list, the state at +94 is a metal.", "The state that parallel spins led to gains 84 meV per Mn or U atom in another structure, to which an opposed order led, and the comparison allows for that. Much of that gain may come from another filling of the f orbitals, and not from the atoms' moves.", "The ground state's band edges weren't searched for again with spin–orbit coupling, so its gap with that may be too wide."]}}